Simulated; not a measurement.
{"series": "Permittivity and gap: rutile TiO₂ with 1 Bi for Ti in 8 formula units, made neutral, in the lowest arrangement found, stress-free", "what_changes": "what makes it neutral", "about": "These values are gathered from the members' own records, and the series may have further members that aren't given here. A pair of members is compared in the methods that have both. The methods disagree on it if two put it in opposite orders, each by more than any stated margin, and it's otherwise too close to tell if one is within that margin. Signs are counted likewise. A percentage is null where the mean size is within the margin. Agreement between methods doesn't show that they're right.", "quantities": [{"quantity": "1000 over the mean static permittivity", "methods_and_checks": ["DFT in VASP at 0 K, in small ordered cells, from structures that the learned potential PET-MAD proposed. Each functional has its own relaxations. A ferroelectric cell's permittivity is that of one frozen domain. So a dopant or strain that makes it more polar can lower it here, and yet raise it at room temperature, by bringing the Curie point nearer. No such permittivity has a check against measurements. Of the checks against measurements that bear on such cells, r²SCAN+rVV10 passed 1 and missed 3, as the members' records say. It missed the check of changes with doping and alloying. A doped cell is one arrangement in one shape of cell, either of which can decide the sign of a change. Undoped rutile TiO₂ is much too soft here. Its permittivity in r²SCAN+rVV10 is about 270 along a and 440 along c, against a measured 90 and 167 at room temperature, and 115 and 251 at 4 K (Samara and Peercy). So it probably turns polar too readily with strain or dopants. In PBEsol even the stress-free crystal distorts, by its vibration at (½, ½, ¼), which the real one doesn't."], "members": [{"member": "1 F for O", "note": "By formal charges, its ions' shifts give a polarisation in µC/cm² of 2.8 in r²SCAN+rVV10, 4.2 in PBEsol and 2.7 in the LDA.", "r²SCAN+rVV10": 19.0, "PBEsol": 20.8, "LDA": 19.1}, {"member": "1 Ta for Ti", "note": "As the cell repeats, its added Bi and Ta atoms form endless rows of sites under 4.7 Å apart. By formal charges, its ions' shifts give a polarisation in µC/cm² of 18 in r²SCAN+rVV10, 15.4 in PBEsol and 17.3 in the LDA. Its own record lists a doubt.", "r²SCAN+rVV10": 14.9, "PBEsol": 17.5, "LDA": 14.9}, {"member": "1 interstitial H", "note": "By formal charges, its ions' shifts give a polarisation in µC/cm² of 17.9 in r²SCAN+rVV10, 18.6 in PBEsol and 16.1 in the LDA. Its own record lists a doubt.", "r²SCAN+rVV10": 16.8, "PBEsol": 17.5, "LDA": 16.5}], "agreement": {"margin": 0.4, "all methods": {"on_each_member's_sign": {"agree": 3, "disagree": 0}, "on_each_pair's_order": {"agree": 2, "disagree": 0, "too_close_to_tell": 1}}, "PBEsol against r²SCAN+rVV10": {"on_each_member's_sign": {"agree": 3, "disagree": 0}, "on_each_pair's_order": {"agree": 2, "disagree": 0, "too_close_to_tell": 1}, "mean_difference": 1.7, "mean_absolute_difference_as_percent_of_the_mean_size": 10.1, "mean_absolute_difference_in_changes_between_members_as_percent_of_their_mean_size": 46.3}, "LDA against r²SCAN+rVV10": {"on_each_member's_sign": {"agree": 3, "disagree": 0}, "on_each_pair's_order": {"agree": 3, "disagree": 0}, "mean_difference": -0.0667, "mean_absolute_difference_as_percent_of_the_mean_size": 0.8, "mean_absolute_difference_in_changes_between_members_as_percent_of_their_mean_size": 9.8}}}, {"quantity": "the permittivity between fields of ±1 MV/cm along the most polarisable axis", "methods_and_checks": ["DFT in VASP at 0 K, in small ordered cells, from structures that the learned potential PET-MAD proposed. Each functional has its own relaxations. Of the checks against measurements that bear on such cells, r²SCAN+rVV10 passed none and missed 1, as the members' records say. A doped cell is one arrangement in one shape of cell, either of which can decide the sign of a change."], "members": [{"member": "1 F for O", "r²SCAN+rVV10": 67.0, "PBEsol": 60.1, "LDA": 65.5}, {"member": "1 Ta for Ti", "note": "As the cell repeats, its added Bi and Ta atoms form endless rows of sites under 4.7 Å apart. Its own record lists a doubt.", "r²SCAN+rVV10": 70.9, "PBEsol": 76.8, "LDA": 70.5}, {"member": "1 interstitial H", "note": "Its own record lists a doubt.", "r²SCAN+rVV10": 71.0, "PBEsol": 70.5, "LDA": 74.3}], "agreement": {"margin": 2.1, "all methods": {"on_each_member's_sign": {"agree": 3, "disagree": 0}, "on_each_pair's_order": {"agree": 2, "disagree": 1}}, "PBEsol against r²SCAN+rVV10": {"on_each_member's_sign": {"agree": 3, "disagree": 0}, "on_each_pair's_order": {"agree": 2, "disagree": 0, "too_close_to_tell": 1}, "mean_difference": -0.5, "mean_absolute_difference_as_percent_of_the_mean_size": 6.4, "mean_absolute_difference_in_changes_between_members_as_percent_of_their_mean_size": 320.0}, "LDA against r²SCAN+rVV10": {"on_each_member's_sign": {"agree": 3, "disagree": 0}, "on_each_pair's_order": {"agree": 2, "disagree": 0, "too_close_to_tell": 1}, "mean_difference": 0.467, "mean_absolute_difference_as_percent_of_the_mean_size": 2.5, "mean_absolute_difference_in_changes_between_members_as_percent_of_their_mean_size": 120.0}}}, {"quantity": "the gap, in eV", "methods_and_checks": ["DFT in VASP at 0 K, in small ordered cells, from structures that the learned potential PET-MAD proposed. Each functional has its own relaxations, but for the hybrids and any G₀W₀, which are on the r²SCAN+rVV10 structures. Of the checks against measurements that bear on such cells, HSE06 passed 1 and missed none, as the members' records say. A doped cell is one arrangement in one shape of cell, either of which can decide the sign of a change."], "members": [{"member": "1 F for O", "r²SCAN+rVV10": 1.99, "PBEsol": 2.06, "LDA": 1.57, "HSE06": 2.92, "dielectric-dependent hybrid": 2.89}, {"member": "1 Ta for Ti", "note": "As the cell repeats, its added Bi and Ta atoms form endless rows of sites under 4.7 Å apart. Its own record lists a doubt.", "r²SCAN+rVV10": 1.73, "PBEsol": 1.77, "LDA": 1.36, "HSE06": 2.6, "dielectric-dependent hybrid": 2.55}, {"member": "1 interstitial H", "note": "Its own record lists a doubt.", "r²SCAN+rVV10": 1.89, "PBEsol": 1.85, "LDA": 1.47, "HSE06": 2.79, "dielectric-dependent hybrid": 2.72}], "agreement": {"margin": 0.02, "all methods": {"on_each_member's_sign": {"agree": 3, "disagree": 0}, "on_each_pair's_order": {"agree": 3, "disagree": 0}}, "PBEsol against r²SCAN+rVV10": {"on_each_member's_sign": {"agree": 3, "disagree": 0}, "on_each_pair's_order": {"agree": 3, "disagree": 0}, "mean_difference": 0.0233, "mean_absolute_difference_as_percent_of_the_mean_size": 2.7, "mean_absolute_difference_in_changes_between_members_as_percent_of_their_mean_size": 42.3}, "LDA against r²SCAN+rVV10": {"on_each_member's_sign": {"agree": 3, "disagree": 0}, "on_each_pair's_order": {"agree": 3, "disagree": 0}, "mean_difference": -0.403, "mean_absolute_difference_as_percent_of_the_mean_size": 21.6, "mean_absolute_difference_in_changes_between_members_as_percent_of_their_mean_size": 19.2}, "HSE06 against r²SCAN+rVV10": {"on_each_member's_sign": {"agree": 3, "disagree": 0}, "on_each_pair's_order": {"agree": 3, "disagree": 0}, "mean_difference": 0.9, "mean_absolute_difference_as_percent_of_the_mean_size": 48.1, "mean_absolute_difference_in_changes_between_members_as_percent_of_their_mean_size": 23.1}, "dielectric-dependent hybrid against r²SCAN+rVV10": {"on_each_member's_sign": {"agree": 3, "disagree": 0}, "on_each_pair's_order": {"agree": 3, "disagree": 0}, "mean_difference": 0.85, "mean_absolute_difference_as_percent_of_the_mean_size": 45.5, "mean_absolute_difference_in_changes_between_members_as_percent_of_their_mean_size": 30.8}}}]}